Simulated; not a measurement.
{"formula": "C3H10ClN3S", "space_group": "P-1", "property": "orbital make-up of the electronic states", "method": {"name": "r²SCAN+rVV10, with Löwdin's projections of the states", "program": "our DFT code", "known_error": "In our tests on 61 crystals, our DFT code and VASP agreed within 0.05 eV on a centre and 1 point on a share nine times in ten, but another choice of orbitals often changes a share by 10 to 60% of itself, and typically moves a centre by 0.1 eV, or by 0.3 for an early metal's d and 0.7 for a metal's p."}, "notes": ["Our DFT code projects the states on free atoms' orbitals, made orthogonal by Löwdin's method, and our own script averages over energy, so counts and shares are approximate.", "A shell's centre is the mean energy of the middle 80% of its filled states, over all its element's atoms, and its marks are the means around their 10% and 90% points. Its count includes its share of the bonds, so a formally empty shell has one too.", "Energies are from the valence-band top, and states are counted down to −12 eV. A shell may have gaps between its marks, so its centre is a mean and needn't be a level. Weight in a distant band can pull a mark far out, and the centre too.", "The shares of the highest filled and the lowest empty state are means over any states that are degenerate with them. Those within 0.3 eV can differ, since a flatter band nearby can outweigh that state.", "The rest of the states lies in shells that aren't named, such as most elements' outer s, or in no orbital, as between the atoms.", "The remaining notes are on the crystal's structure and ground state.", "In a crystal of molecules, the gap in r²SCAN+rVV10 was typically 35 to 45% narrower than by G₀W₀ in our tests."], "caution": "Some of these results are doubtful; see the notes after them.", "structure": {"cell": {"a": 6.231, "b": 6.228, "c": 8.998, "alpha": 90.98, "beta": 91.37, "gamma": 94.42}, "sites": [["C", "2i", 0.0413, 0.2679, 0.3845], ["C", "2i", 0.1489, 0.7705, 0.229], ["C", "2i", 0.3579, 0.8186, 0.3152], ["H", "2i", 0.0417, 0.8965, 0.2526], ["H", "2i", 0.0278, 0.7486, 0.0125], ["H", "2i", 0.0676, 0.6162, 0.2582], ["H", "2i", 0.2533, 0.9111, 0.0317], ["H", "2i", 0.2651, 0.6418, 0.031], ["H", "2i", 0.3227, 0.8456, 0.4318], ["H", "2i", 0.3756, 0.3367, 0.6107], ["H", "2i", 0.4474, 0.9623, 0.2751], ["H", "2i", 0.4164, 0.4941, 0.3332], ["H", "2i", 0.4316, 0.3751, 0.7945], ["N", "2i", 0.1783, 0.7669, 0.0654], ["N", "2i", 0.2107, 0.295, 0.4461], ["N", "2i", 0.4991, 0.3621, 0.6915], ["S", "2i", 0.189, 0.7673, 0.7049], ["Cl", "2i", 0.3142, 0.2697, 0.0243]], "relaxed_in": "r²SCAN+rVV10", "starting_structure": "a measured one from the Crystallography Open Database"}, "values": {"filled_shells": {"C 2p": {"electrons_per_atom": 2.7, "centre_eV": -5.17, "lower_mark_eV": -8.9, "upper_mark_eV": -3.3}, "H 1s": {"electrons_per_atom": 0.6, "centre_eV": -6.88, "lower_mark_eV": -10.2, "upper_mark_eV": -4.0}, "N 2p": {"electrons_per_atom": 3.9, "centre_eV": -6.48, "lower_mark_eV": -9.5, "upper_mark_eV": -1.8}, "S 3p": {"electrons_per_atom": 4.4, "centre_eV": -1.61, "lower_mark_eV": -5.7, "upper_mark_eV": -0.1}, "Cl 3p": {"electrons_per_atom": 5.7, "centre_eV": -1.68, "lower_mark_eV": -2.3, "upper_mark_eV": -1.3}}, "shares_within_0.3_eV_of_the_valence_band_top_percent": {"S 3p": 71, "N 2p": 25, "C 2p": 1, "Cl 3p": 1, "the rest": 1}, "shares_within_0.3_eV_of_the_conduction_band_bottom_percent": {"C 2p": 36, "N 2p": 25, "H 1s": 11, "S 3p": 8, "the rest": 20}, "shares_of_the_highest_filled_state_percent": {"S 3p": 72, "N 2p": 25, "C 2p": 1, "Cl 3p": 1, "the rest": 1}, "shares_of_the_lowest_empty_state_percent": {"C 2p": 35, "N 2p": 23, "H 1s": 11, "S 3p": 7, "the rest": 23}}, "ground_state": {"method": "r²SCAN+rVV10", "program": "our DFT code", "energy_above_hull_meV_per_atom": 106, "magnetic_order": "none"}, "notes_on_the_results": {"notes": ["What a shell has below the lowest energy that is counted, as in the 2s bands of N, O and F, is left out, so its count can be short. That limit may run through a band here, so the marks and centres of H 1s may depend on it."]}, "run_times": {"this_property": ["Our DFT code, r²SCAN+rVV10 single point with density of states (36 atoms, 48 k-points, 567-point k-mesh for the density of states): 45 s on 16 vCPUs (AMD EPYC)."]}}